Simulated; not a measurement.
{"formula": "ZnAlF5", "space_group": "C2/c", "property": "lattice thermal conductivity", "of": {"temperature_K": 300}, "method": {"name": "harmonic phonons by finite displacements in r²SCAN", "program": "Our DFT code for the forces and phonopy 4.13 for the interpolation, with our own scripts for the force constants and sums", "known_error": "In our tests of r²SCAN, 11 of 136 crystals with a measured structure had an imaginary mode, and in 7 crystals whose lowest mode was at 20i to 73i cm⁻¹, VASP's lay within 9 cm⁻¹ of it."}, "notes": ["Wavevectors q are in the reciprocal axes of the conventional cell.", "The remaining notes are on the crystal's structure and ground state.", "The gap of a halide in r²SCAN is typically 25 to 35% too narrow, by our tests."], "caution": "Some of these results are doubtful; see the notes after them.", "values": {"conductivity_W_per_m_K": null}, "structure": {"cell": {"a": 8.154, "b": 6.136, "c": 7.081, "beta": 115.64}, "sites": [["Zn", "4e", 0, 0.5063, 0.25], ["Al", "4a", 0, 0, 0], ["F", "4e", 0, 0.9592, 0.25], ["F", "8f", 0.0154, 0.2931, 0.4834], ["F", "8f", 0.2423, 0.0264, 0.1237]], "relaxed_in": "r²SCAN", "starting_structure": "a calculated one from the Alexandria database"}, "ground_state": {"method": "r²SCAN", "program": "our DFT code", "energy_above_hull_meV_per_atom": 43, "magnetic_order": "none"}, "notes_on_the_results": {"notes": ["No conductivity was calculated, since the Boltzmann equation needs every phonon to be real.", "There are imaginary modes at 1 of the 6 wavevectors that were calculated. The lowest calculated mode is 33i cm⁻¹ at q = (1/2, 1/2, 0). It has 99% of its kinetic energy on F. F moves furthest. So the crystal would distort at 0 K, unless zero-point motion prevents it. Heat can make such a structure stable, which harmonic phonons can't show."]}, "run_times": {"this_property": ["Our DFT code, r²SCAN single point, 27 runs (14 atoms, 72 k-points): 17 to 25 s each on 4 vCPUs (Intel Xeon), summing to 10 min.", "Our DFT code, r²SCAN single point, 81 runs (28 atoms, 36 k-points): 6 to 22 s each on 16 vCPUs, summing to 17 min.", "Our DFT code, r²SCAN DFPT permittivity and Born charges with their ground state (14 atoms, 60 k-points, further k-points of its own for the field's response): 13 s on 16 vCPUs (Intel Xeon).", "phonopy, phonon spectrum and thermal properties from given force constants (14 atoms): 5 s on 4 vCPUs (AMD EPYC).", "phonopy, phonon density of states from given force constants (14 atoms): 3 s on 4 vCPUs (AMD EPYC).", "Together these used 5.2 vCPU-hours."]}}